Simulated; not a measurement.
{"subject": "Segregation of P in place of Al to the Σ3 (111)[1-10] symmetric tilt boundary of RhAl (CsCl type)", "series": ["Guests in place of Al at the Σ3 (111)[1-10] symmetric tilt boundary of RhAl (CsCl type), in which the guest changes", "P in place of Al at the grain boundaries of RhAl (CsCl type), in which the boundary changes"], "method": "Plane-wave PAW r²SCAN, at a cutoff of 450 eV, with no spin–orbit coupling, zero-point energy or entropy. The periodic cell has 112 sites and one guest for every 0.61 nm² of the boundary, 8.4 Å from its images. Its size is fixed, and its second boundary, whose atoms are held, is 12.4 Å away. The learned potential PET-MAD proposed forms at the boundary from 24 starts. r²SCAN relaxed 2 of those forms, mostly the likeliest to be lowest. The perfect crystal, in a cell of 128 sites, was searched likewise. Throughout, the perfect crystal included, the guest replaces one Al atom. It may prefer another sort of site, which isn't compared here. A guest beside a vacancy wasn't tried, and a large one may lie lower there. Relaxations ran to 0.015 eV/Å, looser than the program's default, on 6 k-points with a Gaussian smearing of 0.25 eV. Each energy is a single point on 39 k-points, at a smearing of 0.15 eV, with a search for lower electronic states, extrapolated to no smearing. In those the program solves a few k-points and interpolates to the rest, which isn't its default, and the search's trials take a coarser mesh. The other cells' meshes are about as dense. The other methods are such single points on r²SCAN's lowest structures, scaled to their own volume of RhAl: PBEsol (360 eV, lengths × 0.9977) and RPBE (360 eV, lengths × 1.0142). Neighbours are an element's atoms up to 1.25 times as far as its nearest. A Bader charge is left out where the program warned that the basins are ill-defined. A segregation energy is a form's energy less that of the guest's lowest form in the perfect crystal, so a negative one means that the boundary binds it. Whether the guest would dissolve or precipitate isn't tested.", "known_errors": "In our tests on 6 cases in conducting compounds, twice the area moved the lowest segregation energy by 0.03 eV on average (3% of the mean size, and at most 0.05 eV), and the change in the work of separation by 0.02 eV on average (2% of the mean size, and at most 0.03 eV). Harder searches on other potentials found a form over 0.05 eV lower, in the bulk or at the boundary, in 1 of 20 random cases, and on the faces in 1 of 20. The wider cells were of NiAl, RuAl and TiN, the searches were in those, ZrN and TaN, and neither had a silicide or an antisite.", "lab_check": "Too few measurements could be compared to pass or fail our segregation energies in conducting compounds. Against the only one, a loosely measured free energy in NiAl, r²SCAN bound the guest too strongly, by 438% of the measured size.", "clean_boundary": {"method": "r²SCAN", "crystal": "CsCl type", "sigma": 3, "disorientation_deg": 60.0, "energy_J_m2": 1.667, "excess_volume_A": 0.4, "work_of_separation_J_m2": 3.26, "roomiest_hole_radius_A": 2.08, "roomiest_hole_radius_in_the_bulk_A": 1.67, "repeat_in_coincidence_cells": 1, "found_by": "A search of 989 trials on interatomic potentials, ranked by the learned PET-MAD, varied the grains' slide, the boundary's number of atoms and its repeat, at the crystal's composition. r²SCAN relaxed the lowest candidates, and this is the lowest of those that ended soundly, or the simplest that ties with it."}, "in_the_perfect_crystal": [{"form": "in place of Al", "r²SCAN": {"site_without_the_guest": {"neighbours": "8 Rh at a mean 2.58 Å and 6 Al at a mean 2.98 Å", "Voronoi_volume_A3": 13.2}, "guest_to_neighbours_A": {"Rh": [2.51, 2.51, 2.51, 2.51, 2.51, 2.51, 2.51, 2.51], "Al": [3.03, 3.03, 3.03, 3.03, 3.04, 3.04]}, "guest_Voronoi_volume_A3": 12.5, "largest_move_of_the_host_A": 0.07, "guest_Bader_charge_e": -0.18}}], "at_the_boundary": [{"form": "in place of Al, 1.2 Å from the plane (the roomiest site)", "such_places_per_nm2": 13.02, "r²SCAN": {"site_without_the_guest": {"neighbours": "4 Al at a mean 2.75 Å and 7 Rh at a mean 2.60 Å", "Voronoi_volume_A3": 13.6}, "guest_to_neighbours_A": {"Rh": [2.37, 2.42, 2.42, 2.43, 2.73, 2.75, 2.75], "Al": [2.38, 2.89, 2.9, 2.9]}, "guest_Voronoi_volume_A3": 12.9, "largest_move_of_the_host_A": 0.11, "segregation_energy_eV": -1.44}}, {"form": "in place of Al, 2.7 Å from the plane (the tightest site)", "such_places_per_nm2": 13.02, "r²SCAN": {"site_without_the_guest": {"neighbours": "8 Rh at a mean 2.61 Å and 6 Al at a mean 2.93 Å", "Voronoi_volume_A3": 13.3}, "guest_off_that_site_A": 0.46, "guest_to_neighbours_A": {"Rh": [2.34, 2.34, 2.34, 2.35, 2.8, 2.81, 2.81], "Al": [2.72, 2.73, 2.73, 3.34, 3.34, 3.35]}, "guest_Voronoi_volume_A3": 13.0, "largest_move_of_the_host_A": 0.14, "segregation_energy_eV": -0.39}}], "lowest_form": {"segregation_energy_eV": {"r²SCAN": -1.44, "PBEsol": -1.3, "RPBE": -1.3}, "agreement": "The methods agree on the sign. In r²SCAN, PBEsol and RPBE the boundary binds the guest. They span 0.14 eV, or 10% of the largest."}, "cohesion": {"method": "The cell is parted at a weak cut, though not the weakest, by 13 Å of vacuum, with a dipole correction, and relaxed. The change in the work of separation is the guest's energy on the faces less that in its lowest form at the boundary (Rice and Wang's measure), so a positive one strengthens it and a negative one embrittles it. This is ideal brittle parting, with no plasticity, and it matters only as far as the guest gathers there. r²SCAN relaxed 3 of the potential's forms on the faces.", "lab_check": "Too few measurements could be compared to pass or fail our changes to cohesion in conducting compounds. r²SCAN had the right sign for 0 of 2 guests that mechanical tests find to strengthen NiAl's boundaries, or for 2 of 2 with the guest left where the cut finds it. No other compound was checked.", "doubts": ["Some of these results are doubtful; see the notes after them."], "with_the_guest_in_its_lowest_form_on_or_just_under_either_face": {"form": "in place of Al, in the outermost plane of a face that ends in Al", "r²SCAN": {"site_without_the_guest": {"neighbours": "4 Rh at a mean 2.57 Å and 3 Al at a mean 2.86 Å"}, "guest_to_neighbours_A": {"Rh": [2.43, 2.49, 2.5, 2.5], "Al": [2.83, 2.83, 2.84]}, "largest_move_of_the_host_A": 0.06, "guest_Bader_charge_e": -0.38, "change_in_work_function_eV": 0.0, "segregation_energy_eV": -3.05}, "change_in_work_of_separation_eV_per_guest": {"r²SCAN": -1.6, "PBEsol": -1.36, "RPBE": -1.46}, "at_this_coverage": {"r²SCAN": {"J_m2": -0.42, "percent_of_the_clean_work": -12.8}}, "agreement": "The methods agree on the sign. In r²SCAN, PBEsol and RPBE it lowers the work of this parting, which may not be the easiest. They span 0.24 eV, or 15% of the largest."}, "with_the_guest_left_where_that_cut_finds_it": "the same form", "notes_on_the_results": {"doubts": ["So its faces are metastable, and the value of a guest that disturbs them is unsure by up to about 0.3 eV."]}}, "structure": {"about": "The lowest form at the boundary, relaxed in r²SCAN, in Å, from the guest outwards. The boundary is normal to z.", "cell": [[8.425, 0.0, 0.0], [4.212, 7.296, 0.0], [0.0, 0.0, 24.867]], "atoms": "P 0.00 0.00 0.00; Rh 0.01 0.00 -2.37; Al 0.01 0.00 2.38; Rh -2.02 1.17 -0.66; Rh 0.01 -2.33 -0.66; Rh 2.03 1.17 -0.66; Rh -2.10 -1.21 1.24; Rh 0.01 2.45 1.24; Rh 2.13 -1.22 1.24; Al -2.14 -1.23 -1.50; Al 0.01 2.48 -1.50; Al 2.15 -1.23 -1.50; Rh -2.09 1.21 3.17; Rh 0.01 -2.42 3.17; Rh 2.11 1.22 3.17; Al 0.01 -2.43 -3.23; Al -2.10 1.22 -3.23; Al 2.11 1.22 -3.23; Al 2.12 3.64 0.02; Al 4.22 0.02 0.02; Al -2.09 -1.21 3.95; Al 0.01 2.43 3.95; Al 2.11 -1.21 3.95; Rh -2.09 -1.21 -4.11; Rh 2.11 -1.21 -4.11; Rh 0.01 2.43 -4.11; Rh 4.22 0.02 -2.43; Rh 2.12 3.65 -2.43; Al -4.20 0.01 2.46; Al -2.09 -3.65 2.46; Rh 0.01 0.00 4.89; Rh -4.20 -2.43 -0.70; Al 0.01 0.01 -4.97; Rh 4.22 2.44 1.23; Al 4.22 2.43 -1.44; Rh -4.20 -2.43 3.15; Al -4.21 -2.43 -3.24; Al -2.10 1.22 5.71; Al 0.01 -2.43 5.71; Al 2.11 1.22 5.71; Al 4.22 2.44 3.95; Rh 0.01 -2.42 -5.83; Rh -2.10 1.22 -5.83; Rh 2.11 1.22 -5.83; Rh 4.22 2.44 -4.11; Rh -4.20 0.00 4.91; Rh -2.10 -3.64 4.91; Al -2.10 -3.64 -4.97; Al -4.21 0.01 -4.97; Rh -2.10 -1.21 6.59; Rh 2.11 -1.21 6.59; Rh 0.01 2.44 6.59; Al -2.10 -1.21 -6.72; Al 2.11 -1.21 -6.72; Al 0.01 2.44 -6.72; Al 6.31 3.65 0.02; Al 0.01 0.01 7.44; Al -4.20 -2.43 5.71; Rh 0.01 0.01 -7.51; Rh -4.21 -2.43 -5.82; Rh 6.31 3.65 -2.43; Al -6.31 -3.65 2.46; Rh 4.22 2.44 6.59; Al 4.22 2.44 -6.71; Al -2.10 -3.64 7.45; Al -4.20 0.01 7.45; Rh -2.10 -3.64 -7.51; Rh -4.21 0.01 -7.51; Rh 0.01 -2.42 8.31; Rh -2.10 1.22 8.31; Rh 2.11 1.22 8.31; Rh -6.31 -3.64 4.91; Al 0.01 -2.42 -8.48; Al -2.10 1.22 -8.48; Al -6.31 -3.64 -4.97; Al 2.11 1.22 -8.48; Al -2.10 -1.21 9.19; Al 2.11 -1.21 9.19; Al 0.01 2.44 9.19; Rh -2.10 -1.21 -9.26; Rh 2.11 -1.21 -9.26; Rh 0.01 2.44 -9.26; Rh -4.20 -2.43 8.31; Al -4.21 -2.42 -8.48; Al 0.01 0.01 -9.97; Rh 0.01 0.01 9.99; Al 4.22 2.44 9.19; Al -6.31 -3.64 7.45; Rh 4.22 2.44 -9.26; Rh -6.31 -3.64 -7.51; Al -2.10 -3.64 -9.97; Al -4.21 0.01 -9.97; Rh -2.10 -3.64 9.99; Rh -4.21 0.01 9.99; Al 0.01 -2.42 10.96; Al -2.10 1.22 10.96; Al 2.11 1.22 10.96; Rh 0.01 -2.42 -11.19; Rh -2.10 1.22 -11.19; Rh 2.11 1.22 -11.19; Rh -2.10 -1.21 11.74; Al -4.21 -2.42 10.96; Rh 2.11 -1.21 11.74; Rh 0.01 2.44 11.74; Rh -4.20 -2.42 -11.19; Al -6.31 -3.64 -9.97; Rh -6.31 -3.64 9.99; Al 0.01 0.01 -12.42; Rh 4.22 2.44 11.74; Al -2.10 -3.64 -12.42; Al -4.21 0.01 -12.42; Al -6.31 -3.64 -12.42"}, "run_times": ["relaxations with the learned potential PET-MAD, which propose the guest's sites, 3 runs (112 to 128 atoms): 41 to 86 s each on 16 vCPUs (AMD EPYC).", "r²SCAN relaxation, 11 runs (112 to 128 atoms): 104 to 278 s each on 8 vCPUs (AMD EPYC, Intel Xeon).", "r²SCAN single point, with a search for lower electronic states, in the DFT code (128 atoms): 32 s on one H100.", "r²SCAN single point, with a search for lower electronic states, in the DFT code (128 atoms): 335 s on 16 vCPUs (AMD EPYC).", "PBEsol stresses of the perfect crystal, for its lattice, in the DFT code (2 atoms): 10 s on 16 vCPUs (AMD EPYC).", "PBEsol single point, with a search for lower electronic states, in the DFT code (128 atoms): 61 s on 16 vCPUs (AMD EPYC).", "PBEsol single point, with a search for lower electronic states, in the DFT code (128 atoms): 21 s on one H100.", "RPBE stresses of the perfect crystal, for its lattice, in the DFT code (2 atoms): 8 s on 16 vCPUs (AMD EPYC).", "RPBE single point, with a search for lower electronic states, in the DFT code (128 atoms): 134 s on 16 vCPUs (AMD EPYC).", "RPBE single point, with a search for lower electronic states, in the DFT code (128 atoms): 17 s on one H200.", "r²SCAN single point, with a search for lower electronic states, in the DFT code, 3 runs (112 atoms): 446 to 775 s each on 8 vCPUs (AMD EPYC, Intel Xeon).", "PBEsol single point, with a search for lower electronic states, in the DFT code, 4 runs (112 atoms): 294 to 548 s each on 8 vCPUs (AMD EPYC, Intel Xeon).", "RPBE single point, with a search for lower electronic states, in the DFT code, 4 runs (112 atoms): 322 to 572 s each on 8 vCPUs (AMD EPYC, Intel Xeon).", "r²SCAN single point, with a search for lower electronic states, in the DFT code, 3 runs (112 atoms): 35 to 47 s each on one H200."]}